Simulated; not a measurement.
{"formula": "Ba2PtH6", "space_group": "Cmce", "property": "infrared spectrum", "method": {"name": "r²SCAN, from the harmonic vibrations at Γ and the Born charges", "program": "dft", "known_error": "In our tests of r²SCAN on 200 measured infrared and Raman lines of 41 crystals, half of the frequencies were within 1.6% and nine in ten within 7%, soft ones worst, but no intensity was compared with a measurement."}, "notes": ["By symmetry, the optical modes are 5Ag + 7B1g + 6B2g + 6B3g, seen in Raman spectra alone; 9B1u + 8B2u + 5B3u, seen in infrared spectra alone; and 5Au, seen in neither.", "Only a few kinds of bond are examined in naming a mode's motion, so it may also stretch others.", "The lines are at their harmonic, transverse frequencies. Stability away from Γ wasn't calculated. Intensities are areas, averaged over directions and for a mole of the formula as it's written. A relative one has the largest as 100, and is null where symmetry forbids the line. Brackets give the direction of the field that is absorbed. Only the main shares of the kinetic energy are given.", "The values leave out spin–orbit coupling.", "The remaining notes are on the crystal's structure and ground state.", "The gap in r²SCAN is typically 20 to 30% too narrow, by our tests."], "values": {"infrared_active_lines": 22, "strongest_line_cm-1": 856, "its_intensity_km_per_mol": 3205, "total_intensity_km_per_mol": 14827, "highest_polar_longitudinal_frequency_cm-1": 1729, "lines": [{"frequency_cm-1": 50, "symmetry": "B1u (∥ c)", "relative_intensity": 0, "raman_active": false, "kinetic_energy": "Pt 91%", "motion": "shifts PtH₄ groups"}, {"frequency_cm-1": 52, "symmetry": "B2u (∥ b)", "relative_intensity": 0, "raman_active": false, "kinetic_energy": "Pt 94%", "motion": "shifts PtH₄ groups"}, {"frequency_cm-1": 59, "symmetry": "Au", "relative_intensity": null, "raman_active": false, "kinetic_energy": "Pt 83%, Ba 15%", "motion": "shifts PtH₄ groups"}, {"frequency_cm-1": 76, "symmetry": "B1u (∥ c)", "relative_intensity": 2, "raman_active": false, "kinetic_energy": "Pt 58%, Ba 41%", "motion": "shifts PtH₄ groups"}, {"frequency_cm-1": 76, "symmetry": "B3u (∥ a)", "relative_intensity": 3, "raman_active": false, "kinetic_energy": "Pt 57%, Ba 42%", "motion": "shifts PtH₄ groups"}, {"frequency_cm-1": 77, "symmetry": "B2u (∥ b)", "relative_intensity": 2, "raman_active": false, "kinetic_energy": "Pt 60%, Ba 39%", "motion": "shifts PtH₄ groups"}, {"frequency_cm-1": 77, "symmetry": "Au", "relative_intensity": null, "raman_active": false, "kinetic_energy": "Ba 84%, Pt 15%"}, {"frequency_cm-1": 79, "symmetry": "B2g", "relative_intensity": null, "raman_active": true, "kinetic_energy": "Ba 100%"}, {"frequency_cm-1": 79, "symmetry": "B1g", "relative_intensity": null, "raman_active": true, "kinetic_energy": "Ba 100%"}, {"frequency_cm-1": 90, "symmetry": "B3g", "relative_intensity": null, "raman_active": true, "kinetic_energy": "Ba 100%"}, {"frequency_cm-1": 90, "symmetry": "B1g", "relative_intensity": null, "raman_active": true, "kinetic_energy": "Ba 100%"}, {"frequency_cm-1": 94, "symmetry": "B1u (∥ c)", "relative_intensity": 0, "raman_active": false, "kinetic_energy": "Ba 93%"}, {"frequency_cm-1": 112, "symmetry": "B2g", "relative_intensity": null, "raman_active": true, "kinetic_energy": "Ba 100%"}, {"frequency_cm-1": 115, "symmetry": "B2u (∥ b)", "relative_intensity": 0, "raman_active": false, "kinetic_energy": "Ba 98%"}, {"frequency_cm-1": 125, "symmetry": "Ag", "relative_intensity": null, "raman_active": true, "kinetic_energy": "Ba 100%"}, {"frequency_cm-1": 402, "symmetry": "B1g", "relative_intensity": null, "raman_active": true, "kinetic_energy": "H 100%", "motion": "turns PtH₄ groups"}, {"frequency_cm-1": 405, "symmetry": "B2g", "relative_intensity": null, "raman_active": true, "kinetic_energy": "H 100%", "motion": "turns PtH₄ groups"}, {"frequency_cm-1": 436, "symmetry": "B2g", "relative_intensity": null, "raman_active": true, "kinetic_energy": "H 100%", "motion": "turns PtH₄ groups"}, {"frequency_cm-1": 436, "symmetry": "B1g", "relative_intensity": null, "raman_active": true, "kinetic_energy": "H 100%", "motion": "turns PtH₄ groups"}, {"frequency_cm-1": 463, "symmetry": "Ag", "relative_intensity": null, "raman_active": true, "kinetic_energy": "H 100%", "motion": "turns PtH₄ groups"}, {"frequency_cm-1": 543, "symmetry": "B3g", "relative_intensity": null, "raman_active": true, "kinetic_energy": "H 100%", "motion": "turns PtH₄ groups"}, {"frequency_cm-1": 712, "symmetry": "B3u (∥ a)", "relative_intensity": 0, "raman_active": false, "kinetic_energy": "H 100%"}, {"frequency_cm-1": 713, "symmetry": "Ag", "relative_intensity": null, "raman_active": true, "kinetic_energy": "H 100%"}, {"frequency_cm-1": 716, "symmetry": "B1u (∥ c)", "relative_intensity": 69, "raman_active": false, "kinetic_energy": "H 99%"}, {"frequency_cm-1": 716, "symmetry": "B2u (∥ b)", "relative_intensity": 69, "raman_active": false, "kinetic_energy": "H 99%"}, {"frequency_cm-1": 759, "symmetry": "B1g", "relative_intensity": null, "raman_active": true, "kinetic_energy": "H 100%"}, {"frequency_cm-1": 760, "symmetry": "B1u (∥ c)", "relative_intensity": 0, "raman_active": false, "kinetic_energy": "H 100%"}, {"frequency_cm-1": 769, "symmetry": "B3g", "relative_intensity": null, "raman_active": true, "kinetic_energy": "H 100%"}, {"frequency_cm-1": 816, "symmetry": "B2g", "relative_intensity": null, "raman_active": true, "kinetic_energy": "H 100%"}, {"frequency_cm-1": 816, "symmetry": "B1g", "relative_intensity": null, "raman_active": true, "kinetic_energy": "H 100%"}, {"frequency_cm-1": 822, "symmetry": "B1g", "relative_intensity": null, "raman_active": true, "kinetic_energy": "H 100%", "motion": "bends PtH₄ groups"}, {"frequency_cm-1": 823, "symmetry": "B2g", "relative_intensity": null, "raman_active": true, "kinetic_energy": "H 100%", "motion": "bends PtH₄ groups"}, {"frequency_cm-1": 834, "symmetry": "B2u (∥ b)", "relative_intensity": 2, "raman_active": false, "kinetic_energy": "H 100%", "motion": "bends PtH₄ groups"}, {"frequency_cm-1": 834, "symmetry": "B1u (∥ c)", "relative_intensity": 2, "raman_active": false, "kinetic_energy": "H 100%", "motion": "bends PtH₄ groups"}, {"frequency_cm-1": 848, "symmetry": "B1u (∥ c)", "relative_intensity": 3, "raman_active": false, "kinetic_energy": "H 99%", "motion": "bends PtH₄ groups"}, {"frequency_cm-1": 848, "symmetry": "B2u (∥ b)", "relative_intensity": 3, "raman_active": false, "kinetic_energy": "H 99%", "motion": "bends PtH₄ groups"}, {"frequency_cm-1": 856, "symmetry": "B3u (∥ a)", "relative_intensity": 100, "raman_active": false, "kinetic_energy": "H 100%"}, {"frequency_cm-1": 869, "symmetry": "Au", "relative_intensity": null, "raman_active": false, "kinetic_energy": "H 100%", "motion": "bends PtH₄ groups"}, {"frequency_cm-1": 877, "symmetry": "B2u (∥ b)", "relative_intensity": 2, "raman_active": false, "kinetic_energy": "H 99%", "motion": "bends PtH₄ groups"}, {"frequency_cm-1": 877, "symmetry": "B1u (∥ c)", "relative_intensity": 2, "raman_active": false, "kinetic_energy": "H 99%", "motion": "bends PtH₄ groups"}, {"frequency_cm-1": 886, "symmetry": "B3u (∥ a)", "relative_intensity": 18, "raman_active": false, "kinetic_energy": "H 99%", "motion": "bends PtH₄ groups"}, {"frequency_cm-1": 892, "symmetry": "Au", "relative_intensity": null, "raman_active": false, "kinetic_energy": "H 100%"}, {"frequency_cm-1": 904, "symmetry": "B3g", "relative_intensity": null, "raman_active": true, "kinetic_energy": "H 100%"}, {"frequency_cm-1": 1545, "symmetry": "B1u (∥ c)", "relative_intensity": 71, "raman_active": false, "kinetic_energy": "H 99%", "motion": "stretches Pt–H antisymmetrically"}, {"frequency_cm-1": 1545, "symmetry": "B2u (∥ b)", "relative_intensity": 71, "raman_active": false, "kinetic_energy": "H 99%", "motion": "stretches Pt–H antisymmetrically"}, {"frequency_cm-1": 1688, "symmetry": "B3u (∥ a)", "relative_intensity": 44, "raman_active": false, "kinetic_energy": "H 99%", "motion": "stretches Pt–H antisymmetrically"}, {"frequency_cm-1": 1688, "symmetry": "Au", "relative_intensity": null, "raman_active": false, "kinetic_energy": "H 99%", "motion": "stretches Pt–H antisymmetrically"}, {"frequency_cm-1": 1872, "symmetry": "Ag", "relative_intensity": null, "raman_active": true, "kinetic_energy": "H 100%", "motion": "stretches Pt–H"}, {"frequency_cm-1": 1884, "symmetry": "B3g", "relative_intensity": null, "raman_active": true, "kinetic_energy": "H 100%", "motion": "stretches Pt–H"}, {"frequency_cm-1": 2038, "symmetry": "B3g", "relative_intensity": null, "raman_active": true, "kinetic_energy": "H 100%", "motion": "stretches Pt–H"}, {"frequency_cm-1": 2041, "symmetry": "Ag", "relative_intensity": null, "raman_active": true, "kinetic_energy": "H 100%", "motion": "stretches Pt–H"}]}, "structure": {"cell": {"a": 14.505, "b": 5.991, "c": 5.992}, "sites": [["Ba", "8d", 0.3584, 0, 0], ["Pt", "4a", 0, 0, 0], ["H", "8d", 0.114, 0, 0], ["H", "8e", 0.25, 0.2502, 0.25], ["H", "8f", 0, 0.1965, 0.1965]], "relaxed_in": "r²SCAN", "starting_structure": "a calculated one from the Materials Project"}, "ground_state": {"method": "r²SCAN", "program": "dft", "energy_above_hull_meV_per_atom": 0, "magnetic_order": "none"}, "notes_on_the_results": {"notes": ["The Born charges, as means over directions and each element's atoms, are 2.46 for Ba, −0.77 for Pt and −0.69 for H. A line's dipole needn't follow from the mean Born charges, since their principal values run from −1.49 to −0.30 for Pt and from −1.58 to 0.18 for H."]}, "run_times": {"this_property": ["r²SCAN DFPT Γ-point phonons, permittivity and Born charges with their ground state (18 atoms, 75 k-points, 6×6×6 k-mesh for the density and further k-points of its own for the field's response): 72 s on 16 vCPUs (AMD EPYC)."]}}